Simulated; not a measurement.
{"formula": "CaGdCuS3", "space_group": "Cmcm", "property": "electric field gradients and quadrupole couplings", "method": {"name": "r²SCAN", "program": "dft", "known_error": "In our tests on 74 crystals, none a known magnet or with a U, 83 quadrupole couplings lay typically 10% from the measured ones, but small ones can be far off, and in four salts with nearly degenerate d orbitals Fe's Mössbauer splittings were mostly 1.6 to 3 times too large."}, "notes": ["The gradients are for atoms at rest. Vzz is the tensor's principal value of largest size. A coupling is the size of eQVzz/h, for the isotope's tabulated quadrupole moment Q (Stone, IAEA, INDC(NDS)-0833, 2021). A site's number counts its element's sites in the structure's order.", "Spin–orbit coupling is left out, which can move the gradients at and beside Gd. In our tests it moved some heavy elements' by next to nothing, and Bi's in Bi₂Se₃ by over half.", "The gradient at Gd is less sure than the known error says: in our tests on three metals, Gd's was 0.4 to 1.6 times the measured one.", "The gradients are those of the magnetic state, whose order, uneven filling of the orbitals or slight distortion can give a site a gradient or an asymmetry that the structure's symmetry forbids. Where it makes a site's atoms differ, the largest is given. An NQR line leaves out the hyperfine field of that order, which would split it.", "The remaining notes are on the crystal's structure and ground state.", "The gap in r²SCAN is typically 20 to 30% too narrow, by our tests.", "r²SCAN can choose the wrong magnetic order, or give one to a crystal that really has none."], "caution": "Some of these results are doubtful; see the notes after them.", "structure": {"cell": {"a": 3.865, "b": 12.571, "c": 10.37}, "sites": [["Ca", "4c", 0, 0.2461, 0.25], ["Gd", "4a", 0, 0, 0], ["Cu", "4c", 0, 0.5231, 0.25], ["S", "4c", 0, 0.9145, 0.25], ["S", "8f", 0, 0.3591, 0.5791]], "relaxed_in": "r²SCAN", "starting_structure": "a calculated one from the Alexandria database"}, "values": {"sites": {"Ca": {"Vzz_1e21_V_per_m2": -1.69, "asymmetry": 0.68, "isotope": "43Ca", "quadrupole_coupling_size_MHz": 1.67, "highest_NQR_line_MHz": 0.34}, "Gd": {"Vzz_1e21_V_per_m2": 5.22, "asymmetry": 0.23, "isotope": "155Gd", "quadrupole_coupling_size_MHz": 160, "highest_NQR_line_MHz": 80.9}, "Cu": {"Vzz_1e21_V_per_m2": 1.15, "asymmetry": 0.64, "Vzz_axis": "along a", "isotope": "63Cu", "quadrupole_coupling_size_MHz": 6.12, "highest_NQR_line_MHz": 3.26}, "S1": {"Vzz_1e21_V_per_m2": 4.12, "asymmetry": 0.91, "isotope": "33S", "quadrupole_coupling_size_MHz": 6.91, "highest_NQR_line_MHz": 3.91}, "S2": {"Vzz_1e21_V_per_m2": 4.31, "asymmetry": 0.08, "isotope": "33S", "quadrupole_coupling_size_MHz": 7.23, "highest_NQR_line_MHz": 3.62}}}, "ground_state": {"method": "r²SCAN", "program": "dft", "energy_above_hull_meV_per_atom": 8, "magnetic_order": "antiferromagnetic", "kind_of_order_is_decided_in_this_method": false}, "notes_on_the_results": {"notes": ["By Löwdin's projections, Cu's d orbitals hold 9.76 electrons, and dxy + dx²−y² − (dxz + dyz)/2 − dz² is −0.02, with z along the axis of Vzz. These counts move charge from anions to cations, so they compare only between sites with like neighbours, and to about 0.03 electron. A positive imbalance makes Vzz more positive, but uneven p orbitals, which aren't counted, often outweigh it.", "Where the asymmetry is near 1, Vzz's sign and axis say little.", "The remaining notes are on the crystal's structure and ground state.", "The magnetic order is undecided, since the lowest states are too close to rank with confidence.", "The gap depends on the order: in r²SCAN and on the same k-points, another state, with a net moment of 7.0 μB per formula unit, has a gap that is 0.23 eV narrower."]}, "run_times": {"this_property": ["r²SCAN single point with electric field gradients (12 atoms, 180 k-points, spin-polarised): 38 s on 16 vCPUs (Intel Xeon).", "r²SCAN single point (12 atoms, 180 k-points, spin-polarised): 29 s on 16 vCPUs (AMD EPYC).", "Together these used 18 vCPU-minutes."]}}